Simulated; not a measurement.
{"formula": "HfMoAl", "space_group": "Amm2", "property": "Bader charges", "method": {"name": "r²SCAN, with Bader's analysis of the density", "program": "our DFT code", "known_error": "In our tests on over 100 crystals, our DFT code's and VASP's mean charges of an element differed by 0.01 e in the median, and by about 0.3 e at most, in perchlorates, where our DFT code's match a calculation with all the electrons."}, "notes": ["Sites are numbered by element in the order of the structure's list, and are given only where an element's atoms differ by 0.05 e or more.", "A Bader charge is not an oxidation state: in a salt it's usually smaller, and in an alloy it also counts how the atoms share the space.", "Our own script averages the atoms' charges, and gives any maximum of the density on a bond between two like atoms of a non-metal or metalloid to those atoms.", "Electrons between the atoms, as in an electride, count as an atom's unless the density has a maximum there.", "The values leave out spin–orbit coupling."], "structure": {"cell": {"a": 8.714, "b": 5.263, "c": 9.166}, "sites": [["Hf", "4c", 0.185, 0, 0], ["Hf", "4c", 0.3142, 0, 0.3359], ["Mo", "2a", 0, 0, 0.5011], ["Mo", "2b", 0.5, 0, 0.8397], ["Mo", "4d", 0, 0.2423, 0.2575], ["Al", "4c", 0.2508, 0, 0.6745], ["Al", "4e", 0.5, 0.2449, 0.0847]], "relaxed_in": "r²SCAN", "starting_structure": "a calculated one from the Materials Project"}, "values": {"mean_charges_e": {"Hf": 1.24, "Mo": -1.53, "Al": 0.29}, "charges_of_unlike_sites_e": {"Mo1": -1.0, "Mo2": -3.04, "Mo3": -1.04, "Al1": 0.41, "Al2": 0.17}, "mean_basin_volumes_Å3": {"Hf": 15.9, "Mo": 23.0, "Al": 13.7}}, "ground_state": {"method": "r²SCAN", "program": "our DFT code", "energy_above_hull_meV_per_atom": 11, "magnetic_order": "none"}, "run_times": {"this_property": ["Our DFT code, r²SCAN single point with Bader charges (12 atoms, 480 k-points): 46 s on 16 vCPUs (AMD EPYC)."]}}